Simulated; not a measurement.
{"formula": "Bi4Se2S", "space_group": "R-3m", "property": "Bader charges", "method": {"name": "r²SCAN+rVV10, with Bader's analysis of the density", "program": "our DFT code", "known_error": "In our tests on over 100 crystals, our DFT code's and VASP's mean charges of an element differed by 0.01 e in the median, and by about 0.3 e at most, in perchlorates, where our DFT code's match a calculation with all the electrons."}, "notes": ["Sites are numbered by element in the order of the structure's list, and are given only where an element's atoms differ by 0.05 e or more.", "A Bader charge is not an oxidation state: in a salt it's usually smaller, and in an alloy it also counts how the atoms share the space.", "Our own script averages the atoms' charges, and gives any maximum of the density on a bond between two like atoms of a non-metal or metalloid to those atoms.", "Electrons between the atoms, as in an electride, count as an atom's unless the density has a maximum there.", "The values leave out spin–orbit coupling."], "caution": "The crystal's structure or ground state is in some doubt; see the notes after the results.", "values": {"mean_charges_e": {"Bi": 0.61, "Se": -0.72, "S": -1.01}, "charges_of_unlike_sites_e": {"Bi1": 0.1, "Bi2": 1.13}, "mean_basin_volumes_Å3": {"Bi": 29.6, "Se": 32.2, "S": 26.6}}, "structure": {"cell": {"a": 4.229, "c": 40.574}, "sites": [["Bi", "6c", 0, 0, 0.1452], ["Bi", "6c", 0, 0, 0.2907], ["Se", "6c", 0, 0, 0.4136], ["S", "3a", 0, 0, 0]], "relaxed_in": "r²SCAN+rVV10", "starting_structure": "a calculated one, made by putting other elements into a structure from the Materials Project or the Crystallography Open Database and relaxing it with the learned potential PET-OMat"}, "ground_state": {"method": "r²SCAN+rVV10", "program": "our DFT code", "energy_above_hull_meV_per_atom": 11, "magnetic_order": "none"}, "notes_on_the_results": {"notes": ["The remaining notes are on the crystal's structure and ground state.", "The ground state's bands, in r²SCAN+rVV10, touch or overlap only slightly, and that functional can close a real gap."]}, "run_times": {"this_property": ["Our DFT code, r²SCAN+rVV10 single point with Bader charges (7 atoms, 432 k-points): 28 s on 4 vCPUs (AMD EPYC)."]}}